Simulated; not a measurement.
{"formula": "Ba3CaAu4", "space_group": "P4/mmm", "property": "optical response and colour of a metal", "method": {"name": "r²SCAN", "program": "dft", "known_error": "In our tests on 21 metals, its reflectance near 633 nm missed the measured one by 4 percentage points in the median, but by 19 to 28 in copper, TiN and AuAl₂, and in an earlier test by 38 in VN."}, "notes": ["The spectrum is that of independent particles, without local fields or spin–orbit coupling. The free electrons' damping isn't calculated, but taken as 0.1 eV. The transitions between bands are smeared by 0.1 eV, and their lifetimes, which would smooth peaks and dips, are left out.", "A reflectance is a flat surface's at normal incidence, and the colour is that of its mirror reflection in daylight. They and ε are means over polarisations. The film is free-standing and has that mean ε, and the sunlight is AM1.5G. The sphere is far smaller than the wavelength, and a value for a range is a mean over photon energy. The dip is the lowest clear local minimum from 390 to 750 nm, and its place is only rough.", "r²SCAN puts the filled d bands of Au too high, so any transitions from them begin too low, in a true metal by some tenths of an eV.", "The lowest plasmon is taken as the first energy at which ε₁ rises through zero with an ε₂ under 2, or under 5 if that zero is sharp. The strongest peak of energy loss can lie far higher. Over 8 eV ε₁ often grazes zero, so the plasmon can be many eV wide, and another zero could have counted. Its energy hasn't been tested against measurement."], "structure": {"cell": {"a": 3.899, "c": 15.55}, "sites": [["Ba", "1a", 0, 0, 0], ["Ba", "2g", 0, 0, 0.2614], ["Ca", "1b", 0, 0, 0.5], ["Au", "2h", 0.5, 0.5, 0.1304], ["Au", "2h", 0.5, 0.5, 0.4024]], "relaxed_in": "r²SCAN", "starting_structure": "a calculated one from the Alexandria database"}, "values": {"unscreened_plasma_energy_of_free_electrons_eV": 4.41, "least_unscreened_plasma_energy_over_polarisations_eV": 4.27, "polarisation_of_plasmon_and_onset": "none, as they are those of the mean ε", "lowest_plasmon_eV": 9.35, "interband_onset_eV": null, "reflectance_percent": {"450 nm": 29, "550 nm": 30, "633 nm": 46, "650 nm": 49}, "permittivity_at_633_nm": {"ε1": -2.6, "ε2": 5.2}, "dip_in_reflectance": {"wavelength_nm": 480, "reflectance_percent": 27}, "interband_ε2": {"0.5 eV": 38, "0.75 eV": 19, "1 eV": 8.8, "1.25 eV": 6.1, "1.5 eV": 6.2, "2 eV": 4.8, "3 eV": 7.6, "5 eV": 5.5}, "plasmonic_quality_−ε1/ε2_at_633_nm": 0.5, "colour_CIELAB": {"L*": 64, "a*": 11, "b*": 6, "C*": 13}, "sunlight_absorbed_by_an_opaque_piece_percent": 43, "daylight_through_a_10_nm_film_percent": 60, "width_of_hyperbolic_range_eV": 0.0, "absorption_of_a_small_sphere_in_water_um2_per_um3": {"400 to 700 nm": 31, "700 to 1350 nm": 13}, "mean_interband_ε2_from_800_to_2500_nm": 13}, "ground_state": {"method": "r²SCAN", "program": "dft", "energy_above_hull_meV_per_atom": 41, "magnetic_order": "none"}, "notes_on_the_results": {"notes": ["The free electrons' plasma energy is 4.41 eV (4.5 across c and 4.3 along c). The mean ε₁ first rises through zero at 2.22 eV, but with an ε₂ of 4.9 that is too damped to count as a plasmon. With such a loss a zero counts only if its width is under a fifth of its energy, and this one's width is 1.14 eV. The lowest zero that is sharp, or has little loss, is the plasmon at 9.35 eV.", "Up to 8 eV, the mean ε₂ of the transitions between bands has a local peak of 7.7 at 3.0 eV. It is already over 1 at 0.3 eV, the lowest energy that is looked at, so no onset is given. A clear window, in which it stays under 1 just above the plasmon, is looked for only where the plasmon lies under 5 eV.", "Between 0.5 and 5 eV, a small sphere of it in water absorbs with its most prominent peak at 2.00 eV, where its cross-section for each volume is 40 μm² per μm³ and ε is −2.2 + 5.0i. By 5 eV that cross-section has risen further, to 78. The sphere's plasmon needs ε₁ near −3.5 and a small ε₂.", "From 3.06 eV to 3.73 eV, ε₁ is negative for one polarisation and positive for another, and that is the widest of several such stretches. But to count as hyperbolic it has to be larger in size than ε₂ in both, and no such range is 0.05 eV wide. Within that stretch it comes nearest at 3.20 eV, where ε is 2.9 + 5.5i across c and −2.9 + 7.6i along c."]}, "run_times": {"this_property": ["r²SCAN single point with independent-particle optics (8 atoms, 256 k-points, 128-point k-mesh for the optics, 146 bands, k·p interpolation between the k-points): 1.8 min on 4 vCPUs (AMD EPYC)."]}}